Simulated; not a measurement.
{"formula": "MgMnNiRh", "space_group": "F-43m", "property": "optical response and colour of a metal", "method": {"name": "r²SCAN", "program": "dft", "known_error": "In our tests on 21 metals, its reflectance near 633 nm missed the measured one by 4 percentage points in the median, but by 19 to 28 in copper, TiN and AuAl₂, and in an earlier test by 38 in VN."}, "notes": ["The spectrum is that of independent particles, without local fields or spin–orbit coupling. The free electrons' damping isn't calculated, but taken as 0.1 eV. The transitions between bands are smeared by 0.1 eV, and their lifetimes, which would smooth peaks and dips, are left out.", "A reflectance is a flat surface's at normal incidence, and the colour is that of its mirror reflection in daylight. They and ε are means over polarisations. The film is free-standing and has that mean ε, and the sunlight is AM1.5G. The sphere is far smaller than the wavelength, and a value for a range is a mean over photon energy. The dip is the lowest clear local minimum from 390 to 750 nm, and its place is only rough.", "These are the figures of the magnetic order that is given, and can change much with that order. The plasma energy and colour can be far off if the moments are false.", "The lowest plasmon is taken as the first energy at which ε₁ rises through zero with an ε₂ under 2, or under 5 if that zero is sharp. The strongest peak of energy loss can lie far higher. Over 8 eV ε₁ often grazes zero, so the plasmon can be many eV wide, and another zero could have counted. Its energy hasn't been tested against measurement.", "The remaining notes are on the crystal's structure and ground state.", "r²SCAN can give a metal moments that are too large, or that the real one lacks, and can choose the wrong order."], "values": {"unscreened_plasma_energy_of_free_electrons_eV": 4.91, "lowest_plasmon_eV": 13.47, "interband_onset_eV": null, "reflectance_percent": {"450 nm": 45, "550 nm": 55, "633 nm": 57, "650 nm": 58}, "permittivity_at_633_nm": {"ε1": -4.5, "ε2": 18}, "dip_in_reflectance": {"wavelength_nm": 420, "reflectance_percent": 42}, "interband_ε2": {"0.5 eV": 14, "0.75 eV": 26, "1 eV": 33, "1.25 eV": 33, "1.5 eV": 25, "2 eV": 17, "3 eV": 11, "5 eV": 7.4}, "plasmonic_quality_−ε1/ε2_at_633_nm": 0.25, "colour_CIELAB": {"L*": 78, "a*": 0, "b*": 9, "C*": 9}, "sunlight_absorbed_by_an_opaque_piece_percent": 42, "daylight_through_a_10_nm_film_percent": 29, "absorption_of_a_small_sphere_in_water_um2_per_um3": {"400 to 700 nm": 19, "700 to 1350 nm": 5.1}, "mean_interband_ε2_from_800_to_2500_nm": 28}, "structure": {"cell": {"a": 6.017}, "sites": [["Mg", "4a", 0, 0, 0], ["Mn", "4b", 0.5, 0.5, 0.5], ["Ni", "4c", 0.25, 0.25, 0.25], ["Rh", "4d", 0.75, 0.75, 0.75]], "relaxed_in": "r²SCAN", "starting_structure": "a calculated one from the Alexandria database"}, "ground_state": {"method": "r²SCAN", "program": "dft", "energy_above_hull_meV_per_atom": 39, "magnetic_order": "ferromagnetic"}, "notes_on_the_results": {"notes": ["The mean ε₁ first rises through zero at 0.91 eV, but with an ε₂ of 33 that is too damped to count as a plasmon. The lowest zero that is sharp, or has little loss, is the plasmon at 13.47 eV.", "Up to 8 eV, the mean ε₂ of the transitions between bands has local peaks of 35 at 1.1 eV and 14 at 3.7 eV. It is already over 1 at 0.3 eV, the lowest energy that is looked at, so no onset is given. A clear window, in which it stays under 1 just above the plasmon, is looked for only where the plasmon lies under 5 eV.", "The absorption of a small sphere of it in water has no strong, clear peak between 0.5 and 5 eV, but rises to 72 μm² per μm³ by 5 eV. The sphere's plasmon needs ε₁ near −3.5 and a small ε₂."]}, "run_times": {"this_property": ["r²SCAN single point with independent-particle optics (4 atoms, 16×16×16 k-mesh, 66 bands, k·p interpolation between the k-points, spin-polarised): 73 s on 4 vCPUs (Intel Xeon)."]}}